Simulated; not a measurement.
{"formula": "InGa4Al", "space_group": "C2/m", "property": "plasma frequency and Fermi velocity", "method": {"name": "r²SCAN", "program": "The DFT code and BoltzTraP2 26.3.1", "known_error": "In our tests on 28 metals, its plasma frequencies missed the measured ones by 13% in the median and were mostly too high, most of all in the magnets Fe and FeSn, at 1.7 and 2.6 times the measured."}, "notes": ["BoltzTraP2 interpolated the bands from 3714 irreducible k-points. The sums over the Fermi surface are at 300 K, without spin–orbit coupling. The plasma frequency is Drude's, unscreened. All electrons are taken to have one mean free path λ, which isn't calculated. Correlations that make electrons heavier are left out."], "values": {"plasma_frequency_eV": 7.93, "rms_fermi_velocity_1e5_m_per_s": 11.6, "resistivity_times_mean_free_path_1e-16_ohm_m2": 9.74, "lowest_plasma_frequency_eV": 6.89, "highest_plasma_frequency_eV": 8.82, "resistivity_times_mean_free_path_along_best_axis_1e-16_ohm_m2": 8.34, "resistivity_times_mean_free_path_along_worst_axis_1e-16_ohm_m2": 12.0}, "structure": {"cell": {"a": 6.754, "b": 4.815, "c": 7.444, "beta": 99.79}, "sites": [["In", "2a", 0, 0, 0], ["Ga", "4i", 0.3194, 0, 0.7734], ["Ga", "4i", 0.3429, 0, 0.3484], ["Al", "2c", 0, 0, 0.5]], "relaxed_in": "r²SCAN", "starting_structure": "a calculated one from the Alexandria database"}, "ground_state": {"method": "r²SCAN", "program": "dft", "energy_above_hull_meV_per_atom": 110, "magnetic_order": "none"}, "notes_on_the_results": {"notes": ["The plasma frequency is 8.82 eV along b, 7.95 along [10−1] and 6.89 at 6° from [101], with a root mean square of 7.93. On their own k-mesh, these sums have 0.36 states per eV and atom at the Fermi level.", "The resistivity times λ is 8.34 × 10⁻¹⁶ Ω m² along b, 9.55 at 6° from [10−1] and 12.0 along [101], with a harmonic mean of 9.74."]}, "run_times": {"this_property": ["r²SCAN single point with band energies (6 atoms, 400 k-points, bands at 168 k-points): 15 s on 4 vCPUs (AMD EPYC).", "r²SCAN single point with band energies, 7 runs (6 atoms, 400 k-points): from 8 s (bands at 320 k-points) to 19 s (bands at 1,857 k-points) on 16 vCPUs (AMD EPYC), summing to 83 s.", "BoltzTraP2, band interpolation and Boltzmann transport, 3 runs (6 atoms, 6 bands): from 14 s (168 irreducible k-points) to 18 s (1,277 irreducible k-points) on 4 vCPUs (Intel Xeon), summing to 46 s.", "BoltzTraP2, band interpolation and Boltzmann transport (6 atoms, 6 bands, 3,714 irreducible k-points): 42 s on 32 vCPUs (AMD EPYC).", "Together these used 49 vCPU-minutes."]}}